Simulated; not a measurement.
{"formula": "Ca2Pt4P3", "space_group": "I-4m2", "property": "phonon-limited electrical resistivity", "method": {"name": "Harmonic phonons and their coupling to the electrons by linear response in PBEsol, with spin–orbit coupling, and then the Boltzmann equation, whose result our own script scales to the converged plasma energy", "program": "dft", "known_error": "In our tests on 16 heavy metals it gave 0.6 to 1.3 times the measured resistivities, and typically 0.85 times."}, "notes": ["The mesh of phonons stands for a supercell 17 Å wide. The electrons' smearing of 0.4 eV, with which the phonons were calculated, can hide a weak charge-density wave. For the sums over the Fermi surface, the phonons and their coupling were interpolated onto a much denser mesh.", "The resistivity that is given without an axis is the inverse of the conductivity's mean over directions, the mean free path is a mean too, and the plasma energy a root mean square.", "In our tests on 19 superconductors, which were without spin–orbit coupling, λ in PBEsol missed the value inferred from experiment by a factor of 1.4 on average.", "It's in PBEsol since we don't run r²SCAN's linear response with spin–orbit coupling."], "caution": "Some of these results are doubtful; see the notes after them.", "values": {"resistivity_300K_microohm_cm": 400, "resistivity_by_axis_300K_microohm_cm": {"a": 310, "c": 890}, "resistivity_rise_300K_percent_per_K": 0.34, "resistivity_77K_microohm_cm": 95, "resistivity_of_8nm_wire_along_best_of_three_axes_300K_microohm_cm": 340, "current_weighted_mean_free_path_300K_nm": 1.3, "drude_lifetime_300K_fs": 1.8, "electronic_thermal_conductivity_by_wiedemann_franz_300K_W_per_m_K": 1.8, "plasma_energy_eV": 2.7, "plasma_energy_by_axis_eV": {"a": 3.0, "c": 1.7}, "root_mean_square_fermi_speed_1e6_m_per_s": 0.27, "states_of_both_spins_at_fermi_level_per_eV_per_atom": 0.64, "electron_phonon_coupling_lambda": 4.24, "transport_electron_phonon_coupling": 4.09, "phonon_energy_below_which_half_of_the_transport_coupling_lies_meV": 2.6, "phonon_energy_below_which_half_of_the_resistivity_at_77K_lies_meV": 2.5}, "structure": {"cell": {"a": 4.106, "c": 19.044}, "sites": [["Ca", "4e", 0, 0, 0.1292], ["Pt", "4e", 0, 0, 0.306], ["Pt", "4f", 0, 0.5, 0.5], ["P", "2c", 0, 0.5, 0.25], ["P", "4e", 0, 0, 0.4258]], "relaxed_in": "r²SCAN", "starting_structure": "a calculated one, made by putting other elements into a structure from the Materials Project or the Crystallography Open Database and relaxing it with the learned potential PET-OMat"}, "ground_state": {"method": "r²SCAN", "program": "dft", "energy_above_hull_meV_per_atom": 12, "magnetic_order": "none"}, "notes_on_the_results": {"notes": ["Its bands change steeply within kT of the Fermi level, as in a semimetal, so the values depend strongly on where the functional puts the bands' edges.", "A separate calculation in r²SCAN, without spin–orbit coupling, found an imaginary harmonic phonon, of 3.0i meV. So the crystal may distort, or its softest phonons may depend much on the method or the meshes, and these values may be well off.", "The values aren't for the structure given, but for the one to which it relaxes again in PBEsol without spin–orbit coupling, where its volume is 1.8% smaller.", "The density of states is averaged over much less than 0.1 eV, and a mean over that range differs from it.", "Half of λ_tr comes from phonons under 2.6 meV. Phonons this soft may be real, or too soft. In our test, r²SCAN gave Cd such phonons, and two to three times its measured resistivity.", "In μΩ cm, the resistivity is 1207 times the transport coupling, λ_tr, over the square of the plasma energy in eV, times 0.99 for how fully 300 K excites the phonons, and times 0.57 for the rest: the current favours the states that scatter least, and the bands change within kT of the Fermi level. The rise with temperature and the value at 77 K are by Ziman's formula, which at 77 K lay 10 to 80% above the full Boltzmann equation in our tests.", "The mean free path is so short that a real crystal's resistivity would begin to saturate, below the value given. The wire is a square one along b, the best of three directions at right angles, whose walls scatter every electron diffusely. Wires in other directions may differ: in our two tests on cubic metals, they gave up to 7% more in NiAl, and about twice as much in ReO₃.", "The mean free path isn't scaled to the converged plasma energy, and its convergence with the mesh for the Fermi surface wasn't checked. With an eighth of the points on the mesh for the Fermi surface, the resistivity comes out 6% lower, and changes by up to 7% along single directions, and the wire's differs by 7%. That is usually mostly the coarser mesh's own error, and no error bar. The full mesh's density of states is within 3% of the converged one. There were 2 runs, in which the phonons' mesh, the k-points and the Fermi surface's mesh stood for supercells of the following widths. At 12, 37 and 98 Å, the softest phonons depended much on their interpolation, and λ was 4.08. The run at 17, 35 and 104 Å gave this result. The phonons were calculated directly at none of the wavevectors that would double the primitive cell, so an instability there could be missed. Correcting the interpolated phonons on a finer mesh of k-points moves λ by an estimated 23%, so it is rougher than usual.", "Its λ is over 1.3, and one so large is often overstated. In our test, three compounds with one got about two to three times the λ that measurements give. The resistivity rises with λ. The Fermi level lies on a narrow peak, where the density of states is 40% above its mean over about 0.2 eV either way. The smeared phonons don't feel that peak, and scattering would wash it out, so λ may be too high."]}, "run_times": {"this_property": ["PBEsol single point, 2 runs (9 atoms): 7 s (64 k-points) and 23 s (576 k-points) on 4 vCPUs (Intel Xeon).", "PBEsol relaxation (9 atoms, 243 k-points, 5 steps): 26 s on 4 vCPUs (Intel Xeon).", "PBEsol+SOC DFPT electron–phonon coupling with its ground state, Boltzmann resistivity and Eliashberg equations, 2 runs (9 atoms): 2.2 h (200 k-points, 25-point q-mesh, 5,400-point fine k- and q-mesh) and 2.5 h (243 k-points, 9-point q-mesh, 4,608-point fine k- and q-mesh) on 60 vCPUs (Intel Xeon).", "Together these used 282 vCPU-hours."]}}